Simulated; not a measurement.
{"material": "amorphous SiO₂/largely crystalline HfO₂ with an oxide layer of 75% Be and 25% Sr", "family": "dipole layers between amorphous silica and largely crystalline hafnia", "design": {"dopant": "Be", "codopant": "Sr", "share": 25}, "added_cations_1e14_per_cm2": {"Be": 5.44, "Sr": 1.81}, "method": "Learned potentials made this structure. NEP89 quenched the two films, and PET-MAD relaxed them, and then, with every mass set to 25 u, melted the middle of the stack at 5000 K, held it at 3200 K for 4.5 ps, cooled it to 1400 K in 9 ps and then to 100 K, and relaxed it. r²SCAN at 500 eV (PAW, Γ point, dipole correction) then relaxed it for up to 12 steps, towards 0.12 eV/Å. Atoms tagged 0 stayed where the potentials put them, and those tagged 2 moved as one body. The undoped stacks' and crystalline oxides' values were calculated beforehand in the DFT code, with the same PAW files. A threshold shift is the vacuum step of a blank, which is the same stack with a layer of HfO₂, less this stack's.", "check_against_measurements": "This method missed its check: for six elements, differences between mean shifts were 0.32 V off, where 0.25 was allowed and predicting no change gives 0.44. That supports a large change's direction, and not its size. The other quantities are unchecked. No measured shift was compared for Be. Measured with Sr alone, in other stacks: the most negative of five caps of unknown dose (Kirsch et al., Applied Physics Letters, 2008), whose shifts were 0.25 to 0.6 V in size (Sivasubramani et al., VLSI Symposium 2007).", "limits": "There is no silicon channel, gate metal or fixed charge, and the layer was put at the interface by hand. The potentials have no explicit long-range electrostatics. PET-MAD's energies favour large dipoles more than r²SCAN's do, so it probably exaggerates differences between layers. The slab's free faces can set its gap. The melt's height is fixed by an assumed volume for each oxide, which the added thickness mostly repeats.", "note": "This is one small glass. Its step scatters from glass to glass by 0.6 to 1.2 V, depending on the layer, so only the mean of many is a prediction. A state's shares are as the DFT code divides it among the atoms, and another division would give other shares.", "zero_of_the_shifts": "The blank only adds HfO₂ to HfO₂, which should shift nothing, yet its vacuum step lies 0.26 ± 0.05 V from that of the stack with no layer, for an unknown cause. So the zero of these shifts is unsure by about that much, and those from the blank were mostly more negative than the measured ones.", "threshold_shift_of_all_cells_V": {"mean": -0.321, "standard_error": 0.072, "cells": 128, "mean_from_the_stack_with_no_layer": -0.056}, "r2SCAN": {"vacuum_step_hafnia_less_silica_eV": -1.027, "slab_gap_eV": 4.271, "highest_filled_state_shares": {"O": 0.94, "Si": 0.04, "Hf": 0.0, "Sr": 0.02, "Be": 0.0}, "lowest_empty_state_shares": {"O": 0.4, "Si": 0.0, "Hf": 0.6, "Sr": 0.0, "Be": 0.0}, "threshold_shift_V": -0.675, "largest_force_left_eV_per_angstrom": 0.083, "dopants": {"Be": {"effective_coordination_number": 3.31, "oxygen_bond_angstrom": 1.578, "share_of_its_oxygens_on_Si": 0.26, "share_of_its_oxygens_on_Hf": 0.79}, "Sr": {"effective_coordination_number": 5.31, "oxygen_bond_angstrom": 2.501, "share_of_its_oxygens_on_Si": 0.91, "share_of_its_oxygens_on_Hf": 0.45}}, "Si_O_Si_bridges": 42, "oxygens_on_one_Si": 13, "O_O_bonds": 0}, "structure_from_the_learned_potentials": {"cell_angstrom": [10.5, 10.5, 28.0], "elements": "O O O O O Si Si Si Si O Si Si O O O O O O O O Si Si O O Si Si O O O O Si O O Si Si O O Si O O Si Si Si Si O Si O O O O O O Si Si O O O Si O O O O O Si O O O O O Si O O Hf O Hf Hf Hf Hf O O O O O O O O O O O Hf O O O O O O O O O O O O O O Hf Hf Hf O O O O O Hf Hf Hf O O O O O Hf Hf Hf Hf Hf Hf O Hf O Hf Hf O O O O O Hf Hf O O Hf O O O O Sr O O Be Be Be Be Be O Sr O O O O Be", "tags": "0110100111100100111001010110001111000011111110111000011100000000001110012211112111212112212221211212122112122121212112121221222211221111212221121111111111111111", "positions_angstrom": [[1.5, 6.109, 8.826], [0.691, 3.713, 10.589], [10.135, 9.714, 12.191], [9.453, 1.032, 5.499], [5.644, 7.353, 15.061], [4.208, 8.184, 6.504], [9.647, 2.476, 6.294], [8.821, 5.548, 13.561], [9.993, 0.481, 13.308], [3.822, 9.155, 10.604], [7.118, 4.006, 9.756], [3.072, 6.487, 8.693], [7.533, 4.379, 8.196], [9.848, 5.042, 12.413], [8.498, 3.562, 5.881], [2.8, 2.696, 7.818], [2.206, 1.536, 10.181], [2.241, 2.684, 12.558], [5.719, 7.483, 11.687], [9.347, 2.106, 7.857], [7.524, 4.675, 6.609], [9.809, 4.549, 10.871], [7.769, 8.031, 7.938], [0.069, 1.535, 11.983], [6.704, 9.218, 7.968], [0.142, 6.938, 9.177], [9.497, 6.562, 14.605], [3.265, 4.152, 5.734], [8.193, 6.123, 6.225], [9.105, 8.671, 5.698], [1.22, 2.364, 11.273], [1.076, 0.837, 14.095], [9.28, 0.204, 9.948], [5.797, 0.011, 13.13], [9.963, 10.041, 6.011], [0.976, 9.902, 5.491], [5.645, 8.907, 6.783], [2.952, 1.328, 8.683], [5.344, 0.466, 11.525], [9.897, 9.758, 14.575], [6.311, 5.96, 12.071], [4.124, 7.667, 11.288], [9.52, 9.277, 10.739], [1.786, 2.36, 14.157], [9.737, 5.87, 9.951], [2.338, 2.895, 6.262], [8.225, 8.412, 10.926], [3.688, 6.575, 10.194], [6.637, 5.347, 10.626], [3.351, 7.867, 7.858], [0.69, 3.065, 6.13], [9.98, 10.101, 7.633], [4.397, 5.188, 6.372], [4.969, 10.24, 10.112], [5.997, 9.235, 9.422], [5.396, 5.124, 13.078], [5.934, 4.643, 6.169], [2.359, 10.478, 6.106], [3.961, 5.355, 7.941], [3.424, 9.337, 5.684], [2.252, 0.192, 7.739], [2.692, 1.472, 5.512], [4.458, 0.77, 8.947], [8.807, 7.499, 6.831], [10.143, 7.243, 7.694], [4.354, 6.725, 5.758], [0.231, 8.336, 10.052], [8.55, 3.627, 10.494], [6.005, 2.932, 10.011], [9.003, 0.622, 8.414], [7.481, 0.161, 7.985], [3.28, 7.644, 12.619], [4.035, 5.027, 22.08], [5.185, 3.276, 22.505], [8.107, 8.706, 18.42], [4.657, 1.879, 16.215], [9.826, 8.14, 15.747], [7.581, 2.494, 14.961], [10.435, 3.285, 22.509], [1.442, 10.24, 18.862], [7.052, 5.766, 16.411], [1.496, 3.348, 18.851], [2.743, 3.283, 22.455], [4.49, 5.545, 17.348], [5.506, 5.027, 20.691], [8.764, 2.758, 16.741], [9.874, 7.806, 17.991], [5.504, 8.528, 20.688], [10.432, 10.284, 22.504], [3.699, 8.166, 14.697], [7.99, 10.283, 22.454], [8.032, 8.532, 20.497], [5.506, 1.53, 20.686], [1.612, 6.581, 18.788], [2.74, 10.28, 22.451], [3.645, 0.488, 17.201], [0.982, 6.991, 16.412], [2.784, 1.535, 20.496], [0.832, 1.575, 17.205], [2.782, 8.534, 20.492], [5.733, 3.498, 15.469], [5.182, 10.279, 22.501], [5.18, 6.777, 22.503], [6.61, 1.292, 16.545], [5.132, 5.412, 15.447], [1.37, 10.285, 20.978], [2.5, 1.509, 18.407], [8.033, 5.031, 20.499], [10.431, 6.781, 22.505], [4.46, 9.894, 13.815], [7.988, 6.786, 22.454], [6.993, 3.329, 18.798], [6.624, 3.279, 20.979], [7.736, 1.458, 18.208], [1.374, 3.286, 20.98], [3.448, 8.299, 16.728], [7.129, 6.876, 18.852], [8.035, 1.534, 20.498], [9.217, 0.052, 18.074], [7.992, 3.283, 22.456], [3.029, 4.808, 18.359], [4.033, 8.528, 22.077], [9.283, 8.532, 22.082], [7.775, 5.104, 18.166], [6.62, 6.779, 20.98], [9.286, 5.031, 22.083], [2.739, 6.784, 22.447], [4.038, 1.529, 22.08], [8.809, 1.417, 13.851], [0.248, 3.445, 16.849], [6.621, 10.28, 20.979], [0.255, 8.534, 20.692], [3.907, 2.952, 17.827], [9.765, 5.11, 17.77], [0.756, 9.584, 16.599], [1.875, 4.711, 16.726], [9.287, 1.534, 22.083], [1.949, 8.429, 17.846], [0.256, 1.538, 20.692], [2.784, 5.029, 20.494], [1.369, 6.783, 20.976], [7.882, 8.352, 16.396], [6.797, 10.258, 18.859], [0.254, 5.033, 20.69], [0.694, 3.292, 14.876], [2.109, 9.76, 12.238], [1.893, 8.912, 14.451], [6.049, 1.474, 13.823], [7.274, 8.348, 12.088], [6.898, 7.266, 15.927], [0.208, 6.426, 17.844], [0.225, 0.158, 17.661], [2.013, 5.962, 15.827], [8.116, 4.252, 14.199], [4.848, 2.949, 12.058], [7.008, 9.499, 13.036], [3.208, 2.261, 14.876], [3.245, 6.119, 14.943], [7.663, 6.504, 12.821], [0.994, 9.981, 15.068]]}, "structure_after_r2SCAN": {"cell_angstrom": [10.5, 10.5, 28.0], "elements": "O O O O O Si Si Si Si O Si Si O O O O O O O O Si Si O O Si Si O O O O Si O O Si Si O O Si O O Si Si Si Si O Si O O O O O O Si Si O O O Si O O O O O Si O O O O O Si O O Hf O Hf Hf Hf Hf O O O O O O O O O O O Hf O O O O O O O O O O O O O O Hf Hf Hf O O O O O Hf Hf Hf O O O O O Hf Hf Hf Hf Hf Hf O Hf O Hf Hf O O O O O Hf Hf O O Hf O O O O Sr O O Be Be Be Be Be O Sr O O O O Be", "tags": "0110100111100100111001010110001111000011111110111000011100000000001110012211112111212112212221211212122112122121212112121221222211221111212221121111111111111111", "positions_angstrom": [[1.5, 6.109, 8.826], [0.687, 3.675, 10.393], [10.175, 9.722, 12.138], [9.453, 1.032, 5.499], [5.776, 7.396, 14.928], [4.208, 8.184, 6.504], [9.647, 2.476, 6.294], [8.964, 5.56, 13.426], [10.072, 0.518, 13.228], [3.864, 9.14, 10.559], [7.125, 3.96, 9.733], [3.072, 6.487, 8.693], [7.533, 4.379, 8.196], [9.993, 5.02, 12.294], [8.498, 3.562, 5.881], [2.8, 2.696, 7.818], [2.204, 1.49, 10.151], [2.252, 2.796, 12.41], [5.802, 7.478, 11.608], [9.347, 2.106, 7.857], [7.524, 4.675, 6.609], [9.837, 4.522, 10.764], [7.769, 8.031, 7.938], [0.099, 1.556, 11.904], [6.704, 9.218, 7.968], [0.144, 6.937, 9.167], [9.668, 6.602, 14.411], [3.265, 4.152, 5.734], [8.193, 6.123, 6.225], [9.105, 8.671, 5.698], [1.227, 2.384, 11.173], [1.211, 0.876, 13.956], [9.3, 0.219, 9.939], [5.844, 0.031, 13.083], [9.963, 10.041, 6.011], [0.976, 9.902, 5.491], [5.645, 8.907, 6.783], [2.952, 1.328, 8.683], [5.341, 0.488, 11.506], [10.018, 9.852, 14.509], [6.399, 5.959, 11.997], [4.202, 7.662, 11.24], [9.555, 9.284, 10.7], [1.882, 2.414, 14.003], [9.705, 5.858, 9.877], [2.338, 2.895, 6.262], [8.264, 8.41, 10.842], [3.721, 6.562, 10.178], [6.617, 5.307, 10.557], [3.351, 7.867, 7.858], [0.69, 3.065, 6.13], [9.98, 10.101, 7.633], [4.397, 5.188, 6.372], [4.988, 10.254, 10.097], [6.025, 9.245, 9.428], [5.494, 5.14, 13.021], [5.934, 4.643, 6.169], [2.359, 10.478, 6.106], [3.961, 5.355, 7.941], [3.424, 9.337, 5.684], [2.252, 0.192, 7.739], [2.692, 1.472, 5.512], [4.458, 0.77, 8.947], [8.807, 7.499, 6.831], [10.143, 7.243, 7.694], [4.354, 6.725, 5.758], [0.272, 8.332, 10.036], [8.552, 3.607, 10.483], [6.037, 2.863, 9.982], [9.003, 0.622, 8.414], [7.481, 0.161, 7.985], [3.379, 7.643, 12.575], [4.225, 5.007, 21.877], [5.375, 3.256, 22.302], [8.283, 8.699, 18.221], [4.822, 1.826, 15.926], [10.03, 8.153, 15.58], [7.722, 2.539, 14.869], [10.625, 3.266, 22.306], [1.621, 10.253, 18.684], [7.231, 5.786, 16.217], [1.655, 3.32, 18.654], [2.933, 3.264, 22.252], [4.684, 5.566, 17.236], [5.696, 5.008, 20.488], [8.926, 2.773, 16.601], [10.07, 7.813, 17.815], [5.694, 8.509, 20.485], [10.622, 10.265, 22.3], [3.794, 8.18, 14.636], [8.18, 10.263, 22.251], [8.222, 8.513, 20.294], [5.696, 1.511, 20.483], [1.767, 6.536, 18.607], [2.93, 10.261, 22.248], [3.797, 0.478, 16.935], [1.144, 6.965, 16.241], [2.974, 1.516, 20.293], [1.011, 1.561, 16.995], [2.972, 8.515, 20.288], [5.88, 3.523, 15.349], [5.372, 10.26, 22.298], [5.37, 6.758, 22.3], [6.766, 1.299, 16.396], [5.293, 5.439, 15.322], [1.56, 10.266, 20.775], [2.698, 1.496, 18.18], [8.223, 5.012, 20.296], [10.621, 6.762, 22.302], [4.525, 9.938, 13.81], [8.178, 6.766, 22.251], [7.158, 3.32, 18.616], [6.814, 3.26, 20.776], [7.902, 1.444, 18.039], [1.564, 3.266, 20.777], [3.59, 8.301, 16.65], [7.313, 6.863, 18.655], [8.225, 1.515, 20.295], [9.394, 0.052, 17.895], [8.182, 3.263, 22.253], [3.214, 4.776, 18.167], [4.223, 8.509, 21.874], [9.473, 8.513, 21.879], [7.938, 5.092, 17.968], [6.81, 6.76, 20.776], [9.476, 5.012, 21.88], [2.929, 6.765, 22.244], [4.228, 1.509, 21.876], [8.853, 1.43, 13.72], [0.418, 3.444, 16.719], [6.811, 10.261, 20.776], [0.445, 8.515, 20.489], [4.059, 2.933, 17.573], [9.928, 5.119, 17.591], [0.933, 9.579, 16.462], [2.05, 4.691, 16.546], [9.477, 1.515, 21.88], [2.076, 8.415, 17.74], [0.446, 1.518, 20.489], [2.974, 5.01, 20.291], [1.559, 6.764, 20.773], [8.069, 8.344, 16.208], [6.971, 10.235, 18.663], [0.444, 5.014, 20.487], [0.79, 3.331, 14.732], [2.12, 9.699, 12.132], [1.958, 8.898, 14.333], [6.086, 1.488, 13.799], [7.295, 8.368, 11.984], [7.063, 7.285, 15.743], [0.38, 6.418, 17.645], [0.403, 0.161, 17.489], [2.147, 5.936, 15.654], [8.264, 4.276, 14.08], [4.861, 2.988, 12.039], [7.044, 9.517, 12.932], [3.346, 2.348, 14.637], [3.403, 6.128, 14.829], [7.78, 6.48, 12.689], [1.13, 10.026, 14.951]]}, "run_times": ["melt and quench of 2 cells with the learned potential PET-MAD, 64 runs (160 atoms): 2,404 to 5,234 s each on 4 vCPUs (AMD EPYC, Intel Xeon).", "r²SCAN relaxation, 128 runs (160 atoms): 104 to 851 s each on 16 vCPUs (AMD EPYC, Intel Xeon).", "HSE06 single point, 4 runs (160 atoms): 372 to 573 s each on 16 vCPUs (AMD EPYC, Intel Xeon)."]}